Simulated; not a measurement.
{"formula": "TaNi8Rh6", "space_group": "P-1", "property": "plasma frequency and Fermi velocity", "method": {"name": "r²SCAN", "program": "The DFT code and BoltzTraP2 26.3.1", "known_error": "In our tests on 28 metals, its plasma frequencies missed the measured ones by 13% in the median and were mostly too high, most of all in the magnets Fe and FeSn, at 1.7 and 2.6 times the measured."}, "notes": ["The sums over the Fermi surface are at 300 K, without spin–orbit coupling. The plasma frequency is Drude's, unscreened. All electrons are taken to have one mean free path λ, which isn't calculated. Correlations that make electrons heavier are left out.", "These are the figures of the magnetic order that is given, and can change much with that order.", "The remaining notes are on the crystal's structure and ground state.", "r²SCAN can give a metal moments that are too large, or that the real one lacks, and can choose the wrong order."], "caution": "Some of these results are doubtful; see the notes after them.", "values": {"plasma_frequency_eV": 3.15, "rms_fermi_velocity_1e5_m_per_s": 2.23, "resistivity_times_mean_free_path_1e-16_ohm_m2": 13.0, "lowest_plasma_frequency_eV": 2.91, "highest_plasma_frequency_eV": 3.44, "resistivity_times_mean_free_path_along_best_axis_1e-16_ohm_m2": 11.4, "resistivity_times_mean_free_path_along_worst_axis_1e-16_ohm_m2": 15.1, "spin_polarisation_of_current_percent": -5}, "structure": {"cell": {"a": 4.54, "b": 6.847, "c": 6.861, "alpha": 95.01, "beta": 108.53, "gamma": 109.02}, "sites": [["Ta", "1a", 0, 0, 0], ["Ni", "2i", 0.0629, 0.4656, 0.3322], ["Ni", "2i", 0.2721, 0.8582, 0.3317], ["Ni", "2i", 0.3272, 0.3335, 0.6661], ["Ni", "2i", 0.3989, 0.8019, 0.0028], ["Rh", "2i", 0.1411, 0.9377, 0.6673], ["Rh", "2i", 0.1981, 0.4026, 0.9965], ["Rh", "2i", 0.4759, 0.2733, 0.339]], "relaxed_in": "r²SCAN", "starting_structure": "a calculated one from the Alexandria database"}, "ground_state": {"method": "r²SCAN", "program": "dft", "energy_above_hull_meV_per_atom": 89, "magnetic_order": "ferromagnetic"}, "notes_on_the_results": {"notes": ["The plasma frequency is 3.44 eV at 20° from the normal to the ac plane, 3.07 at 11° from a and 2.91 at 21° from [01−1], with a root mean square of 3.15.", "The resistivity times λ is 11.4 × 10⁻¹⁶ Ω m² at 23° from the normal to the ac plane, 12.8 at 19° from a and 15.1 at 22° from c, with a harmonic mean of 13.0.", "The mean plasma frequency is 2.17 eV for the majority spin and 2.28 eV for the minority spin, which add in squares. In these sums the two spins have 0.25 and 0.70 states per eV and atom, with root-mean-square velocities of 3.00 and 1.88 × 10⁵ m/s. With one relaxation time, the current's spin polarisation is 5%, in favour of the minority spin.", "A check of the slopes at some points suggests that the interpolation makes the plasma frequency about 3% too low."]}, "run_times": {"this_property": ["r²SCAN single point with band energies, 88 runs (15 atoms, 528 k-points, spin-polarised): from 77 s (bands at 160 k-points) to 6.3 min (bands at 287 k-points) on 16 vCPUs (Intel Xeon), summing to 3.5 h.", "BoltzTraP2, band interpolation and Boltzmann transport, 3 runs (15 atoms): from 5 s (25 bands, 218 irreducible k-points) to 21 s (26 bands, 1,634 irreducible k-points) on 4 vCPUs (AMD EPYC), summing to 33 s.", "BoltzTraP2, band interpolation and Boltzmann transport, 2 runs (15 atoms, 26 bands): 69 s (4,969 irreducible k-points) and 13 min (14,945 irreducible k-points) on 32 vCPUs (Intel Xeon).", "Together these used 63 vCPU-hours."]}}